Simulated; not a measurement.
{"formula": "Ti3SiC2", "space_group": "P6_3/mmc", "property": "relaxed structure and ground state", "method": {"name": "BEEF-vdW", "program": "VASP 6.6.1", "in_general": "The crystal is relaxed with density functional theory in VASP, a plane-wave PAW code, using BEEF-vdW, a nonlocal van der Waals functional that was trained on molecules, solids and surfaces, with spin. DFT starts from a learned potential's guess (PET-MAD or PET-OMat) where that lies near the starting structure, and from the starting structure too where the guess goes far. A few collinear magnetic orders are tried wherever a moment survives, and the relaxation keeps the starting symmetry unless such an order lowers it. All this is at 0 K, for perfectly ordered crystals, without zero-point energy, spin–orbit coupling or a Hubbard U. VASP gives the energies, forces and stresses, and our own optimiser moves the atoms and the cell, with the stress corrected for the finite cutoff."}, "values": {"volume_Å3_per_atom": 12.04, "density_g_per_cm3": 4.5, "formation_energy_eV_per_atom": -0.811, "band_gap_eV": 0.0, "magnetic_order": "none"}, "structure": {"cell": {"a": 3.071, "c": 17.699}, "sites": [["Ti", "2a", 0, 0, 0], ["Ti", "4f", "1/3", "2/3", 0.1352], ["Si", "2b", 0, 0, 0.25], ["C", "4f", "1/3", "2/3", 0.5724]], "relaxed_in": "BEEF-vdW", "starting_structure": "a measured one from the Crystallography Open Database", "before_relaxation": {"space_group": "P6_3/mmc", "cell": {"a": 3.058, "c": 17.623}, "sites": [["Ti", "2a", 0, 0, 0], ["Ti", "4f", "1/3", "2/3", 0.1355], ["Si", "2b", 0, 0, 0.25], ["C", "4f", "1/3", "2/3", 0.5722]]}}, "measured": ["Measured at an unlisted temperature: a = 3.058 Å and c = 17.623 Å (Kisi et al., Journal of Physics and Chemistry of Solids, 1998; COD 9009647). The relaxed volume is 1.3% larger. In the measured cell, the relaxed fractional coordinates put every atom within 0.01 Å of its measured place."], "notes_on_the_results": {"notes": ["Relaxed Ti₃SiC₂: space group P6_3/mmc, 12 atoms in the primitive cell, 12.04 Å³ per atom, 4.50 g/cm³", "Neighbours: Ti1 has 6 C at 2.19 Å and 12 Ti (6 at 2.98 and 6 at 3.07 Å) [TiC₆ octahedron]. Ti2 has 3 C at 2.09 Å, 3 Si at 2.70 Å and 9 Ti (3 at 2.98 and 6 at 3.07 Å). Si has 6 Ti at 2.70 Å. C has 6 Ti (3 at 2.09 and 3 at 2.19 Å) [CTi₆ octahedron, angles 88 to 94°]. The shortest Si–Si distance is 3.07 Å.", "Formation energy: −0.811 eV per atom, from hcp Ti (space group P6_3/mmc), Si (space group Fd-3m) and graphite (space group P6_3/mmc).", "Magnetism: no moments. No lower state came from starting with parallel spins.", "Band gap (BEEF-vdW): none, so it is a metal. The density of states at the Fermi level, averaged over about 0.1 eV, is 0.33 per eV per atom."]}, "run_times": {"this_calculation": ["VASP, BEEF-vdW single point, 4 runs (12 atoms): from 43 s (200 k-points, light settings) to 2.0 min (507 k-points) on 16 vCPUs, summing to 5.7 min.", "The learned potential PET-OMat, finite-difference Hessian to precondition DFT's relaxation, 2 runs (12 atoms): 13 s each on 4 vCPUs (Intel Xeon).", "VASP, BEEF-vdW relaxation, 2 runs (12 atoms): 6.6 min (507 k-points, 3 steps) and 13 min (200 k-points, 4 steps) on 16 vCPUs (AMD EPYC).", "VASP, BEEF-vdW single point with band energies (12 atoms, 507 k-points, bands at 90 k-points): 4.4 min on 16 vCPUs (AMD EPYC).", "Together these used 7.8 vCPU-hours."]}}